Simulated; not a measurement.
{"reaction": "[Zn(H₂O)₆]²⁺ + C₃H₂O₄²⁻ ⇌ [Zn(C₃H₂O₄)(H₂O)₄] + 2 H₂O", "what": "Binding of C₃H₂O₄²⁻, to give Zn(II) with 1 × malonate, at a net charge of 0", "ligand": {"name": "malonate", "as_a_neutral_molecule": "C₃H₄O₄", "SMILES_without_its_movable_protons,_and_with_its_donors_numbered": "[O-:1]C(=[O:2])CC([O-:3])=[O:4]"}, "about": "An equilibrium in water at 25 °C and infinite dilution, of the sort that decides what wet etches, cleans and polishes dissolve and keep in solution. A complex here has one central atom, and is given in its lowest form found, with whatever number of bound waters that has. Ions and ligands are crossed to fill series, so many of these species would really precipitate, polymerise or react further, or form too slowly to be seen, and none of that is considered.", "series": ["Binding of C₃H₂O₄²⁻, to give M(II) with 1 × malonate, at a net charge of 0", "Binding of L, with a charge of −2, to give Zn(II) with 1 × L, at a net charge of 0", "Binding of C₃H₂O₄²⁻, to give Zn(II) with n × malonate, at a net charge of +2 − 2n"], "method": {"solvent": "There are two models of the water, both inside a continuum. The fuller one gives each solute 12 explicit outer waters, beyond any that are bound to its centre. The other has no outer waters. The continuum has no hydrogen bonds, and hydrates small or highly charged ions too weakly, so without outer waters a reaction that neutralises charge is often too favourable by many powers of ten.", "structures": "The learned potential OrbMol-v2, with a cheap continuum and corrections from DFT, searched the number of bound waters, the donors, the protons' places, the shape and the conformation. The lowest forms were then relaxed in B3LYP-D4 by PySCF, in C-PCM water with SMD's radii, with def2-SVP on H to F, def2-TZVP on heavier atoms (less the main groups' f functions), and diffuse functions on N, chalcogens and halogens. They were ranked by their free energy in ωB97M-V, the main method, less 8 kJ/mol for each bound water, which is our estimate of its gain from outer waters. The lowest was given outer waters, as were any close second and any likely form with one or two more bound waters, which may last only among outer ones. The lowest of those was then taken, by that method and the potential's vibrations, or by DFT's own where those were in doubt. It's used in every method. The model with no outer waters uses the form from which that cluster was begun, which needn't be its own lowest. Except under its clusters, a species is described below as it is with no outer waters.", "outer_waters": "The learned potential searched about 250 arrangements of the outer waters on that form, and B3LYP-D4 relaxed the whole of the likeliest cluster in which the solute keeps its protons and ligands. Its vibrations are from one-sided differences of DFT's forces, less the potential's estimate of their anharmonic error. A solute X has the chemical potential of X(H₂O)₁₂, less that of (H₂O)₁₂ at a twelfth of the liquid's concentration. One minimum so stands for the liquid's many arrangements. Bound waters may come off as it relaxes, which leaves more than 12 outer ones, and those further ones are subtracted at water's own chemical potential. The solute's conformation isn't searched again among the waters, so it may keep an inner hydrogen bond that they would really open. A free ligand, or an ion with only water's ligands, usually has the mean of two or three independent searches. Any CCSD(T) value with outer waters is ωB97M-V's, plus what CCSD(T) changes in the reaction without them, in which each proton is for this counted as H₃O⁺ less H₂O. There is none if a species has another form among the waters.", "free_energies": "All methods share the terms for nuclear motion: a rigid rotor with B3LYP-D4's unscaled harmonic vibrations, from differences of its forces, with Grimme's free-rotor entropy for modes under about 100 cm⁻¹. Small imaginary wavenumbers, which waters' nearly free turns often give, count as real. The terms include the spin's multiplicity and the symmetry number, which for a complex and its clusters is that of its donors on the nearest ideal polyhedron, halved if it's chiral and its ligand isn't. A linear complex has the whole molecule's, if that is larger. Other forms, conformers and orbital degeneracy aren't counted. Solutes are at 1 mol/L, and water is the pure liquid.", "energies": "Final energies are single points by PySCF, in the def2-TZVPD basis with density fitting, in SMD's continuum of water at 25 °C, with SMD18's radii for Br and I and at least 2 Å for each metal. Elements past Kr have def2's scalar-relativistic core potentials, and there is no other relativity, no spin–orbit coupling and no counterpoise correction. The second continuum is C-PCM, with 1.2 times the van der Waals radii (1.32 Å for H, and at least 2.4 Å for metals) and no surface tensions. The values in a vacuum are on the same structures. There most ions with two or more negative charges don't bind their last electrons, which only the basis holds in. CCSD(T) is a composite estimate of its basis limit in a vacuum, with ωB97M-V's solvation energy added: Hartree–Fock in quadruple zeta, MP2's correlation extrapolated from triple and quadruple zeta (both by PySCF), and Psi4's DLPNO-CCSD(T) less its local MP2 in triple zeta, with its normal cut-offs, but for a tight one on pairs and looser ones on triples. The bases are jun-cc-pV(n+d)Z for H, B to F and Al to Cl, cc-pwCVnZ for the d block, and aug-cc-pwCVnZ less its highest diffuse shell for the heavier p block, with core potentials from Cu on. The d block's outer cores and the heavier p block's d shells are correlated, and other cores are frozen. On 14 small reactions of ours, the local approximation was 0.014 eV (0.6% of their mean size) from canonical CCSD(T) on average, and at most 0.04 eV (3%), and bound every complex a little too weakly.", "water": "With outer waters, a water molecule's chemical potential is the step from (H₂O)₁₂ to (H₂O)₁₃, by the means of about 16 searches of each. Without them, it's that of one molecule in the continuum, at 55.34 mol/L.", "properties": "Charges, spins and Wiberg's bond orders are of ωB97M-V's orbitals in SMD, in intrinsic atomic orbitals that are built on the free atoms' Hartree–Fock orbitals. The frontier levels are that calculation's too, where the lowest empty one is often a diffuse state, and the dipole is about the centre of mass.", "tests": "Of 464 species that were searched again with twice the starts, 13 came out over 14 kJ/mol lower with outer waters, which is 2.5 powers of ten in a constant, and 13 as much higher. The largest fall was 25 kJ/mol. Of 925 searches of outer waters on ions that had several, 1 ended over 25 kJ/mol above their middle one, or the lower of two. Such a stray is left out, but wouldn't be noticed in a complex with a ligand, which nearly always has only one. In 189 reactions with no outer waters, ωB97M-V/def2-QZVPPD was 2.9 kJ/mol from the main method on average (4.2% of their free energies' mean size). In 189 reactions with no outer waters, ωB97M-V by Psi4 was 0.9 kJ/mol from the main method on average (1.3% of their free energies' mean size).", "runs": "The runs below include those on rival forms, whose warnings needn't apply to the forms that are used."}, "results": [{"model": "with 12 outer waters", "equation": "[Zn(H₂O)₆]²⁺ + C₃H₂O₄²⁻ ⇌ [Zn(C₃H₂O₄)(H₂O)₄] + 2 H₂O", "known_error": "Against 553 binding constants that were measured, or follow from measured constants, ωB97M-V's values with 12 outer waters were 2.5 powers of ten off on average (50% of their mean size), with a mean error of +1.8. The other methods' average misses were: PBE0-D3(BJ) 3.3, r²SCAN-D4 2.9, CCSD(T) 2.5 (on 131). Between like-charged cases that differ only in the ion or the ligand, the 2741 changes were off by 67% of their measured mean size, and 92% of the 1754 of a power of ten or more had the right sign. Within one oxidation state, the 2708 changes were off by 67% of their measured mean size, and 92% of the 1736 of a power of ten or more had the right sign. The check of ωB97M-V, whose marks were 2 powers of ten, 50% and 85%, was missed. For the 172 with a ligand that we class, like this one, as binding by two donors, the mean error was +2.3, with a standard deviation of 1.8. For the 77 with this case's charges, the mean error was +2.1, with a standard deviation of 2.1. For the 45 with this ion, the mean error was +2.7, with a standard deviation of 2.1. For the 6 with this ligand, the mean error was +1.2, with a standard deviation of 2.1.", "scatter": "Independent searches of one solute's outer waters scatter by about 6 kJ/mol, which here is a standard deviation of about 1.3 in the value.", "log₁₀ K of binding": {"ωB97M-V": 5.8, "PBE0-D3(BJ)": 6.7, "r²SCAN-D4": 6.0, "CCSD(T)": 7.2}, "agreement": "The 4 methods agree in sign, and span 1.4, or 24% of ωB97M-V's value. They share the structures and the model of the water, whose errors aren't in that spread."}, {"model": "with no outer waters", "equation": "[Zn(H₂O)₆]²⁺ + C₃H₂O₄²⁻ ⇌ [Zn(C₃H₂O₄)(H₂O)₄] + 2 H₂O", "known_error": "Against 553 binding constants that were measured, or follow from measured constants, ωB97M-V's values with no outer waters were 9.3 powers of ten off on average (185% of their mean size), with a mean error of +9.3. The other methods' average misses were: PBE0-D3(BJ) 10.0, r²SCAN-D4 10.1, LC-ωPBE-D3(BJ) 10.4, CCSD(T) 9.1 (on 188). Between like-charged cases that differ only in the ion or the ligand, the 2741 changes were off by 121% of their measured mean size, and 93% of the 1754 of a power of ten or more had the right sign. Within one oxidation state, the 2708 changes were off by 120% of their measured mean size, and 93% of the 1736 of a power of ten or more had the right sign. The check of ωB97M-V, whose marks were 2 powers of ten, 50% and 85%, was missed. For the 172 with a ligand that we class, like this one, as binding by two donors, the mean error was +9.8, with a standard deviation of 4.6. For the 77 with this case's charges, the mean error was +10.2, with a standard deviation of 3.4. For the 45 with this ion, the mean error was +8.0, with a standard deviation of 5.3. For the 6 with this ligand, the mean error was +11.8, with a standard deviation of 3.9.", "log₁₀ K of binding": {"ωB97M-V": 13.0, "PBE0-D3(BJ)": 13.1, "r²SCAN-D4": 13.3, "LC-ωPBE-D3(BJ)": 13.4, "CCSD(T)": 14.5}, "agreement": "The 5 methods agree in sign, and span 1.5, or 12% of ωB97M-V's value. They share the structures and the model of the water, whose errors aren't in that spread.", "in_another_continuum": {"ωB97M-V in C-PCM": 19.2}}], "free_energy's_parts_kJ_per_mol": {"ωB97M-V energy in a vacuum": -1541.3, "ωB97M-V SMD solvation": 1471.1, "B3LYP-D4 nuclear motion, with spin and symmetry": -4.1, "total with no outer waters": -74.3, "ωB97M-V change to the model with outer waters": 41.3, "total with 12 outer waters": -32.9}, "species": [{"species": "[Zn(H₂O)₆]²⁺", "spin": "singlet", "coordination_number": 6, "shape": "octahedral", "bonds_to_the_centre": [{"donor": "H₂O", "B3LYP-D4_lengths_Å": [2.12, 2.12, 2.121, 2.125, 2.128, 2.128], "ωB97M-V_bond_orders": [0.11, 0.11, 0.11, 0.11, 0.11, 0.11]}], "ωB97M-V_charges_e": {"Zn": 1.58, "H₂O, on average": 0.07}, "most_positive_proton": {"on": "O", "ωB97M-V_charge_e": 0.436, "B3LYP-D4_bond_length_Å": 0.971}, "ωB97M-V_levels_eV": {"highest filled": -12.048, "lowest empty": 0.319}, "ωB97M-V_dipole_D": 6.14, "ωB97M-V_SMD_solvation_energy_kJ_per_mol": -912.2, "CCSD_T1_diagnostic": 0.0096, "B3LYP-D4_zero_point_energy_kJ_per_mol": 382.4, "B3LYP-D4_symmetric_stretch_of_the_bonds_to_the_centre_cm⁻¹": 347, "symmetry_number": 24, "searched": {"relaxations by the learned potential": 264, "constitutions ranked by DFT": 9, "forms that DFT began to relax": 6}, "other_forms": [{"form": "[Zn(H₂O)₅]²⁺", "spin": "singlet", "shape": "trigonal bipyramidal", "donors": {"H₂O": 5}, "free_energy_above_it_with_no_outer_waters_kJ_per_mol": {"ωB97M-V": 15.4, "PBE0-D3(BJ)": 12.4, "r²SCAN-D4": 18.5, "LC-ωPBE-D3(BJ)": 10.0}}], "its_clusters_with_outer_waters": [{"hydrogen_bonds_given_to_the_outer_waters": 12, "hydrogen_bonds_taken_from_them": 5, "ωB97M-V_charge_on_them_e": 0.56, "B3LYP-D4_bonds_to_the_centre_Å": {"H₂O": [2.102, 2.126, 2.15, 2.161, 2.169, 2.171]}, "ωB97M-V_chemical_potential_less_that_with_no_outer_waters_kJ_per_mol": -14.2}, {"hydrogen_bonds_given_to_the_outer_waters": 12, "hydrogen_bonds_taken_from_them": 5, "ωB97M-V_charge_on_them_e": 0.54, "B3LYP-D4_bonds_to_the_centre_Å": {"H₂O": [2.125, 2.137, 2.139, 2.141, 2.162, 2.184]}, "ωB97M-V_chemical_potential_less_that_with_no_outer_waters_kJ_per_mol": -15.3}, {"hydrogen_bonds_given_to_the_outer_waters": 11, "hydrogen_bonds_taken_from_them": 4, "ωB97M-V_charge_on_them_e": 0.56, "B3LYP-D4_bonds_to_the_centre_Å": {"H₂O": [2.119, 2.123, 2.126, 2.138, 2.162, 2.198]}, "ωB97M-V_chemical_potential_less_that_with_no_outer_waters_kJ_per_mol": -17.9}]}, {"species": "C₃H₂O₄²⁻", "spin": "singlet", "ωB97M-V_most_negative_donor's_charge_e": -0.79, "ωB97M-V_levels_eV": {"highest filled": -9.178, "lowest empty": 1.145}, "ωB97M-V_dipole_D": 4.65, "ωB97M-V_SMD_solvation_energy_kJ_per_mol": -908.0, "CCSD_T1_diagnostic": 0.0183, "B3LYP-D4_zero_point_energy_kJ_per_mol": 134.9, "symmetry_number": 1, "searched": {"relaxations by the learned potential": 176, "constitutions ranked by DFT": 1, "forms that DFT began to relax": 2}, "its_clusters_with_outer_waters": [{"hydrogen_bonds_given_to_the_outer_waters": 0, "hydrogen_bonds_taken_from_them": 9, "ωB97M-V_charge_on_them_e": -0.65, "ωB97M-V_chemical_potential_less_that_with_no_outer_waters_kJ_per_mol": -29.5}, {"hydrogen_bonds_given_to_the_outer_waters": 0, "hydrogen_bonds_taken_from_them": 9, "ωB97M-V_charge_on_them_e": -0.65, "ωB97M-V_chemical_potential_less_that_with_no_outer_waters_kJ_per_mol": -34.2}, {"hydrogen_bonds_given_to_the_outer_waters": 0, "hydrogen_bonds_taken_from_them": 9, "ωB97M-V_charge_on_them_e": -0.63, "ωB97M-V_chemical_potential_less_that_with_no_outer_waters_kJ_per_mol": -34.3}]}, {"species": "[Zn(C₃H₂O₄)(H₂O)₄]", "spin": "singlet", "coordination_number": 6, "shape": "octahedral", "opposite_each_other": ["H₂O and H₂O", "H₂O and carboxyl O of C₃H₂O₄", "H₂O and carboxyl O of C₃H₂O₄"], "bonds_to_the_centre": [{"donor": "carboxyl O of C₃H₂O₄", "B3LYP-D4_lengths_Å": [2.034, 2.04], "ωB97M-V_bond_orders": [0.14, 0.14]}, {"donor": "H₂O", "B3LYP-D4_lengths_Å": [2.155, 2.159, 2.18, 2.19], "ωB97M-V_bond_orders": [0.1, 0.1, 0.1, 0.09]}], "ωB97M-V_charges_e": {"Zn": 1.56, "C₃H₂O₄": -1.8, "H₂O, on average": 0.06}, "most_positive_proton": {"on": "O", "ωB97M-V_charge_e": 0.431, "B3LYP-D4_bond_length_Å": 0.971}, "ωB97M-V_levels_eV": {"highest filled": -9.762, "lowest empty": 0.474}, "ωB97M-V_dipole_D": 21.01, "ωB97M-V_SMD_solvation_energy_kJ_per_mol": -287.4, "CCSD_T1_diagnostic": 0.0139, "B3LYP-D4_zero_point_energy_kJ_per_mol": 397.0, "symmetry_number": 2, "searched": {"relaxations by the learned potential": 660, "constitutions ranked by DFT": 90, "forms that DFT began to relax": 13}, "other_forms": [{"form": "[Zn(C₃H₂O₄)(H₂O)₃]", "spin": "singlet", "shape": "trigonal bipyramidal", "donors": {"carboxyl O of C₃H₂O₄": 2, "H₂O": 3}, "free_energy_above_it_with_no_outer_waters_kJ_per_mol": {"ωB97M-V": 2.9, "PBE0-D3(BJ)": -1.1, "r²SCAN-D4": 4.8, "LC-ωPBE-D3(BJ)": -3.2}}, {"form": "[Zn(C₃H₂O₄)(H₂O)₅]", "spin": "singlet", "shape": "octahedral", "donors": {"carboxyl O of C₃H₂O₄": 1, "H₂O": 5}, "free_energy_above_it_with_no_outer_waters_kJ_per_mol": {"ωB97M-V": 27.1, "PBE0-D3(BJ)": 26.2, "r²SCAN-D4": 21.6, "LC-ωPBE-D3(BJ)": 32.4}}], "B3LYP-D4_harmonic_wavenumbers_cm⁻¹": "28 49 66 68 78 86 90 101 110 123 124 132 137 149 176 187 204 219 270 285 313 326 390 401 411 419 429 460 529 536 543 554 573 658 716 827 948 966 976 1162 1289 1349 1415 1435 1571 1578 1579 1587 1592 1612 3059 3159 3752 3752 3753 3755 3826 3828 3829 3830", "B3LYP-D4_atoms_Å": "Zn 0.000 0.000 0.000; O 1.947 0.302 0.505; C 2.385 0.359 1.708; O 3.599 0.344 1.992; C 1.369 0.493 2.847; C 0.261 -0.566 2.895; O -0.445 -0.754 1.842; O 0.067 -1.178 3.963; H 0.868 1.467 2.712; H 1.897 0.509 3.806; O 0.339 0.753 -1.990; O -0.652 2.037 0.424; O -2.042 -0.403 -0.576; O 0.528 -1.949 -0.848; H 1.359 -2.288 -0.478; H -1.343 2.064 1.106; H 0.304 0.066 -2.675; H -2.150 -0.721 -1.487; H -0.131 -2.636 -0.656; H -2.470 -1.073 -0.019; H -0.300 1.428 -2.272; H 0.068 2.583 0.778", "its_clusters_with_outer_waters": [{"hydrogen_bonds_given_to_the_outer_waters": 8, "hydrogen_bonds_taken_from_them": 6, "ωB97M-V_charge_on_them_e": 0.15, "B3LYP-D4_bonds_to_the_centre_Å": {"carboxyl O of C₃H₂O₄": [2.064, 2.082], "H₂O": [2.133, 2.136, 2.156, 2.18]}, "ωB97M-V_chemical_potential_less_that_with_no_outer_waters_kJ_per_mol": -25.2}], "the_first_cluster's_B3LYP-D4_atoms_Å": "Zn 0.000 0.000 0.000; O 1.980 0.452 0.460; C 2.609 -0.118 1.418; O 3.750 -0.612 1.284; C 1.945 -0.168 2.789; C 0.561 -0.810 2.875; O -0.295 -0.585 1.957; O 0.294 -1.492 3.891; H 1.797 0.878 3.111; H 2.613 -0.654 3.509; O 0.215 0.494 -2.067; O -0.570 2.070 0.380; O -2.056 -0.546 -0.349; O 0.615 -1.939 -0.643; H 1.576 -2.155 -0.678; H -1.551 2.138 0.334; H -0.512 0.091 -2.589; H -2.155 -0.800 -1.300; H 0.115 -2.756 -0.402; H -2.367 -1.310 0.201; H 0.225 1.463 -2.233; H -0.355 2.347 1.307; O -0.316 2.696 3.025; H -0.601 3.599 3.229; H -1.106 2.129 3.197; O -1.894 -1.073 -2.995; H -1.723 -2.052 -3.031; H -2.614 -0.899 -3.619; O 3.175 2.185 -1.262; H 2.813 1.480 -0.669; H 3.551 1.707 -2.016; O -2.362 -2.169 3.857; H -2.787 -1.302 3.970; H -1.391 -1.958 3.884; O -2.868 -2.620 1.225; H -3.796 -2.890 1.155; H -2.697 -2.476 2.196; O -1.359 -3.729 -2.869; H -2.078 -4.296 -3.186; H -1.278 -3.925 -1.903; O 3.340 -2.382 -0.810; H 3.639 -1.711 -0.154; H 3.640 -2.044 -1.668; O -1.008 -4.047 -0.174; H -0.690 -4.854 0.293; H -1.708 -3.640 0.391; O -2.407 0.864 3.059; H -1.758 0.246 2.656; H -2.904 1.208 2.289; O -3.300 1.702 0.493; H -4.048 2.053 -0.013; H -3.051 0.842 0.075; O -0.094 -6.297 1.143; H 0.802 -6.172 1.496; H -0.022 -7.077 0.571; O 0.644 3.225 -1.855; H 1.583 2.970 -1.702; H 0.208 3.016 -1.000"}], "run_times": ["a search by a learned potential (OrbMol-v2, with a cheap continuum), with single points by B3LYP-D4 in C-PCM water in PySCF, 4 runs (3 to 25 atoms): 18 to 651 s each on 8 vCPUs (AMD EPYC).", "relaxation of the likeliest forms by B3LYP-D4 in C-PCM water, in PySCF, 3 runs (19 to 25 atoms): 412 to 1,491 s each on 8 vCPUs (AMD EPYC, Intel Xeon).", "a search by a learned potential (OrbMol-v2, with a cheap continuum), with single points and forces by B3LYP-D4 in C-PCM water in PySCF (19 atoms): 164 s on 8 vCPUs (AMD EPYC).", "relaxation of the likeliest forms by B3LYP-D4 in C-PCM water, in PySCF, 2 runs (3 to 9 atoms): 17 to 71 s each on 4 vCPUs (AMD EPYC).", "vibrations by B3LYP-D4 in C-PCM water, in PySCF, 2 runs (3 to 9 atoms): 5 to 139 s each on 4 vCPUs (AMD EPYC).", "def2-TZVPD single points in PySCF, in four functionals in SMD water, and in ωB97M-V also in C-PCM and a vacuum, 11 runs (3 to 22 atoms): 11 to 1,081 s each on 4 vCPUs (AMD EPYC).", "vibrations by B3LYP-D4 in C-PCM water, in PySCF, 5 runs (16 to 25 atoms): 155 to 1,167 s each on 16 vCPUs (AMD EPYC, Intel Xeon).", "a search of outer waters by a learned potential (OrbMol-v2, with a cheap continuum), 7 runs (45 to 58 atoms): 774 to 1,142 s each on 32 vCPUs (AMD EPYC).", "relaxation with outer waters by B3LYP-D4 in C-PCM water, in PySCF, 7 runs (45 to 58 atoms): 706 to 1,174 s each on 16 vCPUs (AMD EPYC, Intel Xeon).", "vibrations with outer waters by B3LYP-D4 in C-PCM water, in PySCF, 12 runs (45 to 58 atoms): 1,426 to 2,474 s each on 32 vCPUs (AMD EPYC, Intel Xeon).", "def2-TZVPD single points in PySCF, in three functionals in SMD water, 6 runs (45 to 55 atoms): 601 to 1,275 s each on 16 vCPUs (AMD EPYC, Intel Xeon).", "a search by a learned potential (OrbMol-v2, with a cheap continuum), with single points and forces by B3LYP-D4 in C-PCM water in PySCF, 2 runs (22 to 25 atoms): 452 to 485 s each on 16 vCPUs (AMD EPYC).", "def2-TZVPD single points in PySCF, in four functionals in SMD water, and in ωB97M-V also in C-PCM and a vacuum (25 atoms): 540 s on 8 vCPUs (AMD EPYC).", "def2-TZVPD single points in PySCF, in three functionals in SMD water (58 atoms): 913 s on 32 vCPUs (AMD EPYC)."]}